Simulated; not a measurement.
{"formula": "NaLi3SiO4", "space_group": "I4_1/a", "property": "point defect", "of": {"defect": "N on O's site", "site": ["O", "16f", 0.0519, 0.4234, 0.7009]}, "method": {"name": "HSE06 supercell at one k-point, with the atoms held where r²SCAN left them after a search in PBEsol, and corrected for its size", "program": "VASP 6.6.1, with our DFT code for the band gap and the permittivities, and pydefect 0.10.1 for the correction"}, "notes": ["Each charge's spin was chosen at a k-point that splits degenerate levels, and in PBEsol unless another came close there, so a higher one may be the true one. Only the nearest neighbours are listed, so longer bonds may be left out.", "The remaining notes are on the crystal's structure and ground state.", "The gap in r²SCAN is typically 20 to 30% too narrow, by our tests."], "caution": "Some of these results are doubtful; see the notes after them.", "structure": {"origin_choice": 2, "cell": {"a": 10.731, "c": 12.571}, "sites": [["Na", "16f", 0.2214, 0.0136, 0.4046], ["Li", "16f", 0.0003, 0.385, 0.3212], ["Li", "16f", 0.0201, 0.092, 0.056], ["Li", "16f", 0.03, 0.0895, 0.5632], ["Si", "16f", 0.0383, 0.0691, 0.8054], ["O", "16f", 0.0397, 0.3982, 0.9138], ["O", "16f", 0.0519, 0.4234, 0.7009], ["O", "16f", 0.0829, 0.4235, 0.1834], ["O", "16f", 0.0951, 0.4138, 0.453]], "relaxed_in": "r²SCAN", "starting_structure": "a measured one from the Crystallography Open Database"}, "values": {"host_band_gap_eV": 6.47, "stable_charges": [1, 0, -1], "transition_levels": [{"charges": "+1/0", "above_valence_band_eV": 1.47, "below_conduction_band_eV": 5.01}, {"charges": "0/-1", "above_valence_band_eV": 3.12, "below_conduction_band_eV": 3.35}]}, "ground_state": {"method": "r²SCAN", "program": "our DFT code", "energy_above_hull_meV_per_atom": 0, "magnetic_order": "none"}, "notes_on_the_results": {"notes": ["Charges from +1 to −1 were calculated, in a supercell of 72 atoms whose images lie 9.9 Å apart. There, at one mean-value k-point, away from Γ, VASP relaxed 13 defect structures with PBEsol, and then, with r²SCAN, the best at each charge that the defect held. A relaxation stops, often at its first step in the second functional, once it is predicted to gain under 4 meV more in the first or 8 meV in the second, and that gain is counted. One that runs out of steps may have up to 50 meV left. The size correction (after Kumagai and Oba) uses a static permittivity of 7.4 to 8.1 by axis. Of three sites it is on the one that is lowest at a charge of −1, by 0.00 and 0.01 eV in PBEsol. Its other charges were started only there, and on another site its levels may differ. Of the four sites that O has, only three were calculated.", "VASP then ran HSE06 on three of the defect's structures and on the perfect cell, with the atoms held. Those are the states that were stable in r²SCAN or might become so, and the hybrid hasn't tested any other charge. The valence-band top is the perfect cell's highest level, moved by r²SCAN's step from its k-point to the true top, and the gap of 6.5 eV is HSE06's by our DFT code.", "As the Fermi level rises through the gap, the defect's charge goes from +1 to 0, then −1. (+1/0) lies 1.47 eV above the valence-band top and 5.01 eV below the conduction-band bottom. (0/−1) lies 3.12 eV above the valence-band top and 3.35 eV below the conduction-band bottom.", "Counting from the valence-band top, the study from r²SCAN's energies, in the same gap, has (+1/0) at 1.50 eV; (0/−1) at 3.16 eV.", "At a charge of −1, it has 1 Si at 1.65 Å, 3 Li at 1.92 to 2.03 Å and 1 Na at 2.37 Å, where O had 1 Si at 1.63 Å, 3 Li at 1.94 to 2.15 Å and 1 Na at 2.45 Å. At a charge of 0, with one unpaired electron and 82% of the atoms' spin on one N, it has 1 Si at 1.71 Å, 3 Li at 2.00 to 2.19 Å and 1 Na at 2.48 Å, where O had 1 Si at 1.63 Å, 3 Li at 1.94 to 2.15 Å and 1 Na at 2.45 Å. At a charge of +1, with two unpaired electrons and 79% of the atoms' spin on one N, it has 1 Si at 1.78 Å, 3 Li at 2.09 to 2.48 Å and 1 Na at 2.67 Å, where O had 1 Si at 1.63 Å, 3 Li at 1.94 to 2.15 Å and 1 Na at 2.45 Å.", "HSE06 often makes so wide a gap too narrow, by a few tenths of an eV or, in the widest, by over 2 eV, so levels may lie further from one edge or both than is given, and one just inside the true gap may be missed."], "on_the_method": {"known_error": "Only two deep acceptors' levels were checked, which were 0.06 and 0.13 eV deeper than measured."}}, "run_times": {"this_property": ["Our DFT code, r²SCAN single point (72 atoms, 16 k-points): 7 s on 16 vCPUs (AMD EPYC).", "Our DFT code, HSE06 single point with band energies (72 atoms, 2×2×2 k-mesh, bands at 2 k-points): 4.9 min on 16 vCPUs (AMD EPYC).", "Our DFT code, r²SCAN single point with band energies (72 atoms, 3×3×3 k-mesh, bands at 4 k-points): 11 s on 16 vCPUs (AMD EPYC).", "Our DFT code, r²SCAN DFPT Γ-point phonons, permittivity and Born charges with their ground state (72 atoms, 16 k-points, further k-points of its own for the field's response): 4.5 min on 16 vCPUs (AMD EPYC).", "pydefect, finite-size charge corrections, 14 runs: 2 to 3 s each on 4 vCPUs, summing to 37 s.", "Its runs, timed or not, include those on the perfect crystal, and the semilocal search for the defect's structures."]}}